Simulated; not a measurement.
{"guest": "B", "face": "Al₃Ti(110)", "about": "B in place of Ti, from the face inwards. That bears on whether it gathers at the face of a growing film of Al3Ti, or is buried in it. The face was cut from the crystal with a = 3.83, c = 8.61 Å, with Al outermost.", "method": "Plane-wave PAW DFT in VASP 6.6.1, with its usual datasets at 450 eV. rev-vdW-DF2 made the structures, from the proposals of the learned potential PET-MAD. RPBE, BEEF-vdW and r²SCAN+rVV10 are single points on those, with all lengths scaled to each one's own lattice. The face is an ideal one, in a small cell with no other defect, and energies are electronic unless they say otherwise. The slab is Al42Ti12, 10.8 Å thick with its lowest 18 atoms held, in a cell of 0.70 nm² by 24.3 Å. Its k-mesh is 3×3 for structures and 4×4 shifted for energies, which are extrapolated from a Gaussian smearing of 0.2 eV, and have a dipole correction. The slab's runs have no spin, and each state was tested for a magnet from one start in rev-vdW-DF2. Against rev-vdW-DF2's, lengths are +1.0% in RPBE, +0.1% in BEEF-vdW, -0.4% in r²SCAN+rVV10. The guest is counted from BH3 less 3/2 H2, in the gas, and the atom that it replaces from solid Ti, which needn't be in equilibrium with this compound.", "search": "One Ti atom was replaced in each of 2 of its planes. At each site, PET-MAD relaxed 32 starts up to 1.5 Å off the site, and DFT the lowest one or two that stayed within 2.4 Å of it and left the other atoms on theirs. Any structure in which whole planes of the film had slid was set aside, even if lower, since these values are for the unfaulted film. The guest may be lower between the atoms, on top of the face, or where a neighbour has filled the site, none of which is sought here, and nor is any barrier.", "known_errors": ["Our check against measurements, mostly quoted ones, had only lone atoms in pure metals, with no halogen and only two on a lattice site. It added the interstitials' zero-point energies. For the deepest H's energy against the enthalpy of solution in the bulk, in 14 cases (H), rev-vdW-DF2 was off by a mean 0.11 eV (24% of their mean size), and by 21% in the changes between them, which met our mark. The first figure is 42% in RPBE, 52% in BEEF-vdW and 23% in r²SCAN+rVV10. For the face's state against the deepest, beside the enthalpy of segregation, in 15 cases (C, S, Si and H), rev-vdW-DF2 was off by a mean 0.29 eV (23% of their mean size), and by 56% in the changes between them, which missed our mark. The first figure is 25% in RPBE, 25% in BEEF-vdW and 30% in r²SCAN+rVV10. Those on a lattice site were off by 0.70 eV (50%) and 0.75 eV (79%), against measurements that we had marked beforehand as weak.", "In random samples, the differences between a case's states and tops moved by a mean 0.01 eV (1% of their mean size) and at most 0.10 eV, in 174 cases, with two more k-points each way in rev-vdW-DF2. Lone atoms' formation energies then moved by a mean 0.01 eV (1% of their mean size) and at most 0.14 eV, in 171 cases. The Bader charges' grid wasn't tested.", "Our DFT code, a second code with its own datasets, differed on the energies between states and tops by a mean 0.02 eV (1% of their mean size) and at most 0.14 eV, in 122 cases, and in r²SCAN+rVV10 by a mean 0.02 eV (1% of their mean size) and at most 0.15 eV, in 122 cases. It didn't repeat the formation energies.", "On lattice sites, a larger slab moved those differences in rev-vdW-DF2 by a mean 0.11 eV (13% of their mean size) and at most 0.53 eV, in 18 cases, and the formation energies by a mean 0.09 eV (5% of their mean size) and at most 0.59 eV, in 20 cases.", "Between the atoms, a larger slab moved those differences in rev-vdW-DF2 by a mean 0.08 eV (4% of their mean size) and at most 0.37 eV, in 9 cases, and the formation energies by a mean 0.05 eV (4% of their mean size) and at most 0.20 eV, in 9 cases.", "With three times the starts, on the same potential, 1 of 119 states and 1 of 15 tops were new or over 0.05 eV lower."], "sites": [{"site_under_the_outermost_atoms_Å": 1.3, "the_guest_lies": "beside or over the vacancy, rather than in it", "formation_energy_eV": {"rev-vdW-DF2": 2.06, "RPBE": 2.44, "BEEF-vdW": 2.42, "r²SCAN+rVV10": 2.59, "range": "0.53 eV, 22% of their mean size", "signs": "agree"}, "energy_over_that_at_4.0_Å_eV": {"rev-vdW-DF2": 0.02, "RPBE": 0.11, "BEEF-vdW": 0.02, "r²SCAN+rVV10": 0.08, "range": "0.09 eV, of values near zero", "signs": "too near zero to tell"}, "in_rev-vdW-DF2": {"move_off_the_site_Å": 1.65, "height_over_the_clean_face's_outermost_atoms_Å": -2.3, "nearest_neighbours_Å": {"Al": [2.08, 2.13, 2.22, 2.23], "Ti": [2.21]}, "bader_charge_e": -2.47, "largest_move_of_a_film_atom_Å": 0.24, "it_and_its_neighbours_Å": "B 0.00 0.00 -2.30; Al 1.35 0.73 -0.90; Al -1.23 -0.65 -3.91; Ti 1.22 0.65 -4.02; Al 1.10 -1.90 -2.61; Al -0.96 1.99 -2.61"}}, {"site_under_the_outermost_atoms_Å": 4.0, "the_guest_lies": "beside or over the vacancy, rather than in it", "formation_energy_eV": {"rev-vdW-DF2": 2.04, "RPBE": 2.33, "BEEF-vdW": 2.4, "r²SCAN+rVV10": 2.51, "range": "0.47 eV, 20% of their mean size", "signs": "agree"}, "in_rev-vdW-DF2": {"move_off_the_site_Å": 1.69, "height_over_the_clean_face's_outermost_atoms_Å": -2.66, "nearest_neighbours_Å": {"Al": [2.18, 2.19, 2.25, 2.25], "Ti": [2.21]}, "bader_charge_e": -2.3, "largest_move_of_a_film_atom_Å": 0.38, "it_and_its_neighbours_Å": "B 0.00 0.00 -2.66; Al -1.50 -0.79 -4.03; Al 0.91 0.48 -0.73; Ti -1.48 -0.78 -1.22; Al 0.68 -2.14 -2.61; Al -1.39 1.77 -2.61"}}], "doubts": ["Some of these results are doubtful; see the notes after them."], "notes_on_the_results": {"doubts": ["The state at 1.3 Å isn't the lowest that was found. A structure with one of the film's atoms moved by over 1.5 Å lies 0.52 eV lower, in rev-vdW-DF2 on the structures' mesh, and such structures weren't sought for themselves."]}, "run_times": ["rev-vdW-DF2 single points on a crystal at several volumes in VASP, 2 runs (2 to 4 atoms): 539 to 546 s each on 16 vCPUs (AMD EPYC).", "RPBE single points on a crystal at several volumes in VASP, 2 runs (2 to 4 atoms): 60 to 63 s each on 16 vCPUs (AMD EPYC).", "BEEF-vdW single points on a crystal at several volumes in VASP, 2 runs (2 to 4 atoms): 542 to 553 s each on 16 vCPUs (AMD EPYC).", "r²SCAN+rVV10 single points on a crystal at several volumes in VASP, 2 runs (2 to 4 atoms): 160 to 242 s each on 16 vCPUs (AMD EPYC).", "a search with the learned potential PET-MAD, 3 runs (54 atoms): 29 to 63 s each on 16 vCPUs (AMD EPYC, Intel Xeon).", "rev-vdW-DF2 relaxation of a slab in VASP, with the learned potential PET-MAD choosing the steps, 7 runs (54 atoms): 350 to 1,549 s each on 16 vCPUs (AMD EPYC).", "rev-vdW-DF2 single point on a slab in VASP, with Bader's charges by critic2, 4 runs (54 atoms): 284 to 1,061 s each on 16 vCPUs (AMD EPYC, Intel Xeon).", "RPBE, BEEF-vdW and r²SCAN+rVV10 single points on a slab in VASP, 3 runs (54 atoms): 2,147 to 2,364 s each on 16 vCPUs (AMD EPYC).", "rev-vdW-DF2 test for spin in VASP, 3 runs (54 atoms): 953 to 4,579 s each on 16 vCPUs (AMD EPYC).", "rev-vdW-DF2 relaxation of a molecule, and its single points in four functionals, in VASP, 2 runs (2 to 4 atoms): 132 to 462 s each on 16 vCPUs (AMD EPYC)."]}